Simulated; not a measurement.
{"step": "HI* → H* + I*", "covered_by": "CH2CHCH2*, 3 in the cell, or 2.9 a nm²", "face": "Ru(0001)", "about": "Part of a network of reactions for the thermal atomic layer deposition of Ru on itself. The slab was cut from the crystal at rev-vdW-DF2's lattice (a = 2.711, c = 4.276 Å), and is 6.4 Å thick, with its lowest 50% of atoms held. In rev-vdW-DF2's tests of this slab with Cl, CO and an adatom, a finer k-mesh than the energies' moved an energy of adsorption by up to 0.01 eV (0.5%), a wider cell (where the site was the same) by 0.01 eV (0.6%), and more held layers by 0.07 eV (3.3%), where the percentages are of those energies' mean size.", "method": "Plane-wave PAW DFT in our DFT code. rev-vdW-DF2 made the structures and vibrations, from starts that learned potentials proposed, and r²SCAN+rVV10, optB88-vdW and RPBE are single points on those structures. optB88-vdW is close kin to rev-vdW-DF2, so their agreement shows little. RPBE has no dispersion, so it binds large fragments too weakly, to the slab and to each other. A star marks what is adsorbed. Energies are electronic, with no zero-point energy unless they say so. PET-MAD ran with D3 dispersion. The slab is Ru64, with its lowest 32 atoms held, in a cell of 1.02 nm² by 22.5 Å, with a dipole correction. Its k-mesh is 2×2 shifted for structures and 3×3 shifted for energies, which are extrapolated from a Gaussian smearing of 0.2 eV. Each energy had a search for lower electronic states. rev-vdW-DF2's also tested for a magnet, and the other methods have spin only where it found one. In a bond or a structure the slab's atoms are marked (s) and the layer's (l), and z is from the slab's highest atom under the layer alone. Atoms count as bonded within 1.22 times the sum of their covalent radii plus 0.1 Å, and hollows of different stacking aren't told apart. Wavenumbers are with the slab held still, so by the reduced mass the stretch of a bond to one of its atoms is too low, by up to about half where that atom is much the lighter. The layer is held still too, so the stretch of a heavy atom's bond to one of its light atoms can be several times too low. The layer's copies are spectators, and whatever the equation names is added to them. Every structure has that same count, which stay whole on the slab but are arranged anew, and its energy is taken against the layer alone, as its own search arranged it, which needn't be the lowest way. What is added can squeeze the spectators into the rest of a small cell, which can cost more than on a wide face at this coverage. Only a metal atom that is added, bare or in a complex, may bond to spectators, and not if one of its ligands is their like. Any other bond to one counts as another species, and so as another step. Whether such a layer would form, or last at a process's temperature, isn't tested here. Each reactant and product is at its lowest found, in a cell of its own with the whole layer.", "the_layer_alone_in_rev-vdW-DF2": {"copies_by_their_bonds": {"C to 1 Ru (×3)": 2, "C to 1 Ru; C to 2 Ru (×2)": 1}}, "search": "The learned potential PET-MAD began 18 scans and 40 guesses with the bonds half made, tried tops in 112 further arrangements of the spectators, and refined the lowest. DFT tried 3 of its lowest paths, and a lower one may exist. Moves between sites, of the spectators too, are taken to be faster than the step.", "known_errors": ["Against 15 barriers of small molecules on Ru, Rh, Ir and NiAl, derived from measurements (three are those of functionals that match molecular beams, one of them RPBE), the mean absolute error was 0.41 eV (46% of the mean size) in rev-vdW-DF2, 0.50 (55%) in r²SCAN+rVV10, 0.35 (39%) in optB88-vdW and 0.16 (18%) in RPBE. On average rev-vdW-DF2 put the 7 from the gas 0.56 eV (77%) too low, the 5 splittings on the surface 0.29 eV (31%) too low and the 3 recombinations 0.28 eV (22%) too high. In rev-vdW-DF2, 29 differences between them of over 0.2 eV (0.87 on average) were 58% off, and 86% had the right sign. So rev-vdW-DF2 missed our pass mark (0.2 eV and 25%, with differences under 50% off and 85% right in sign). RPBE met it. Trends between faces are barely tested. No measured case had a halogen, a precursor or a large ligand, or was on Mo or a silicide.", "That check is of clean faces. Among spectators only two values were checked, water's binding among O on Ru and CO's barrier to burning among O on Rh (with 0.44 of a layer, against the measured 0.5), and the mean absolute error was 0.18 eV (20% of the mean size) in rev-vdW-DF2, 0.33 (37%) in r²SCAN+rVV10, 0.18 (21%) in optB88-vdW and 0.27 (30%) in RPBE. These are too few for a pass.", "A lower arrangement may exist. A fragment that is no step's reactant has seldom had such a start.", "Of 161 random states and tops on covered faces, a search twice as long from another seed found one lower by over 0.1 eV for 29 (18%), by 1.12 eV at most, and only a higher one for 25. It found one for 1 of the 2 that had none.", "In 14 random cases with no spin in the narrower cells, VASP's r²SCAN+rVV10 gave the saddles' heights over their two ends within 0.008 eV of this program's on average (1.0% of their mean size), and 0.04 eV at worst."], "outcome": "The top is a saddle that was converged on DFT's forces, with a negative curvature along its mode. DFT relaxations from its two sides gave the structures before and after it. Those could stop at 0.05 eV/Å, so either may be a shelf and no true minimum.", "top_above_the_reactants_eV": {"covered": {"rev-vdW-DF2": 0.19, "r²SCAN+rVV10": 0.24, "optB88-vdW": 0.05, "RPBE": 0.0, "range": "0.24 eV, 200% of their mean size (0.19 eV without RPBE)"}}, "top_above_the_free_molecule_eV": {"covered": {"rev-vdW-DF2": -0.6, "r²SCAN+rVV10": -0.68, "optB88-vdW": -0.65, "RPBE": 0.24, "range": "0.92 eV, 170% of their mean size (0.08 eV without RPBE)", "signs": "differ, but only by RPBE's"}}, "top_above_the_products_eV": {"covered": {"rev-vdW-DF2": 2.51, "r²SCAN+rVV10": 2.83, "optB88-vdW": 2.35, "RPBE": 2.27, "range": "0.56 eV, 22% of their mean size (0.48 eV without RPBE)"}}, "reaction_energy_eV": {"covered": {"rev-vdW-DF2": -2.32, "r²SCAN+rVV10": -2.59, "optB88-vdW": -2.3, "RPBE": -2.28, "range": "0.31 eV, 13% of their mean size (0.29 eV without RPBE)", "signs": "agree"}, "clean": {"rev-vdW-DF2": -2.42, "r²SCAN+rVV10": -2.64, "optB88-vdW": -2.32, "RPBE": -2.24}}, "rates": {"about": "By transition-state theory, at kT/h over the highest in free energy of the top and the two sides, with no tunnelling, diffusion or count of equivalent paths. Where two fragments meet, a constant is per site, and is to be multiplied by both coverages. The adsorbate's atoms vibrate harmonically on a rigid slab, with imaginary modes and those under 50 cm⁻¹ raised to that, which understates the entropy of what is loosely bound. They leave out the layer's own vibrations and the entropy of its arrangements.", "°C": [200, 300, 400], "forward": {"rev-vdW-DF2_zero_point_change_to_the_top_eV": -0.03, "rev-vdW-DF2_prefactor_over_the_top_at_300_°C_per_s": "4.9e+12", "log10_rate_constant_per_s": {"rev-vdW-DF2": [11.0, 11.3, 11.5], "r²SCAN+rVV10": [10.4, 10.8, 11.1], "optB88-vdW": [12.5, 12.5, 12.6], "RPBE": [13.0, 13.0, 13.0], "range": [2.6, 2.2, 1.9], "range_without_RPBE": [2.1, 1.7, 1.5]}}, "backward": {"rev-vdW-DF2_zero_point_change_to_the_top_eV": -0.08, "rev-vdW-DF2_prefactor_over_the_top_at_300_°C_per_s": "1.4e+13", "log10_rate_constant_per_s": {"rev-vdW-DF2": [-12.9, -8.3, -5.0], "r²SCAN+rVV10": [-16.3, -11.1, -7.4], "optB88-vdW": [-11.2, -6.9, -3.8], "RPBE": [-10.4, -6.2, -3.2], "range": [5.9, 4.9, 4.2], "range_without_RPBE": [5.1, 4.2, 3.6]}}, "from_the_gas": {"about": "Of an ideal gas that is trapped at every collision, and then either leaves or takes this step, on 15 sites a nm². It assumes a free way to where the path begins, which may be a ready hole in the layer, so the real chance may be orders of magnitude lower.", "collisions_per_site_and_s_at_10_Pa": [7100.0, 6500.0, 6000.0], "log10_chance_per_collision_if_the_way_in_is_free": {"rev-vdW-DF2": [0.0, 0.0, 0.0], "r²SCAN+rVV10": [0.0, 0.0, 0.0], "optB88-vdW": [0.0, 0.0, 0.0], "RPBE": [-4.8, -4.3, -3.9], "range": [4.8, 4.3, 3.9], "range_without_RPBE": [0.0, 0.0, 0.0]}}}, "in_rev-vdW-DF2": {"apart": {"HI*": "I to 3 Ru", "H*": "H to 3 Ru", "I*": "I to 3 Ru"}, "along_the_path": {"before": {"eV_against_the_top_on_the_structures_mesh": -0.11, "parting_I1–H2_Å": 1.78, "bonded": "I to 3 Ru"}, "top": {"eV_against_the_top_on_the_structures_mesh": 0.0, "parting_I1–H2_Å": 1.84, "bonded": "I to 3 Ru"}, "after": {"eV_against_the_top_on_the_structures_mesh": -2.26, "parting_I1–H2_Å": 3.4, "bonded": "I to 3 Ru; H to 2 Ru"}}, "at_the_top": {"bonds_to_the_slab_Å": {"I1–Ru(s)": [2.67, 2.7, 3.08]}, "own_bonds_Å": {"I1–H2": 1.84}, "bader_charge_e": -0.07, "bader_charges_e": {"I1": 0.09, "H2": -0.15}, "work_function_eV": {"the_layer_alone": 3.92, "with_it": 3.96}, "wavenumbers_cm-1": "574i 41 72 121 387 1023", "to_the_nearest_spectators_Å": ["H2–H(l) 2.12", "I1–H(l) 3.41", "I1–H(l) 3.61"], "structure_Å": "I1 0.00 0.00 2.23; H2 -0.12 -1.80 2.59; Ru(s) -1.32 -0.28 -0.07; Ru(s) 1.39 -0.29 -0.06; Ru(s) 0.02 2.06 -0.06; H(l) 0.72 -3.74 2.46; H(l) -3.23 -1.04 2.51; H(l) 2.50 2.61 2.11"}}, "notes": ["The clean face's top is no saddle.", "In RPBE the reactant lies above the free molecule at this structure, so barriers and rates from that state mean little there."], "doubts": ["The barrier to getting through the layer from the gas has no estimate here, and may be what limits this step.", "Some of these results are doubtful; see the notes after them."], "notes_on_the_results": {"doubts": ["In rev-vdW-DF2 2 of 3 starts of HI* on the clean face didn't stay as they were. The lowest of those became H* + I*, 2.30 eV below the given state, which may be short-lived."]}, "run_times": ["a search for a fragment's layers with the learned potential PET-MAD (136 atoms): 3,846 s on 16 vCPUs (AMD EPYC).", "anneals by molecular dynamics, and relaxations with a learned potential, and not DFT (88 atoms): 125 s on one shared H100.", "relaxations with a learned potential, and not DFT (88 atoms): 2 s on one shared H100.", "rev-vdW-DF2 relaxation of a slab in our DFT code, 4 runs (88 atoms): 64 to 194 s each on 16 vCPUs (AMD EPYC).", "rev-vdW-DF2 single point on a slab in our DFT code, with a search for lower electronic states, 4 runs (88 to 90 atoms): 33 to 639 s each on 16 vCPUs (AMD EPYC, Intel Xeon).", "a search for a fragment's poses with the learned potential PET-MAD (66 atoms): 152 s on 16 vCPUs (AMD EPYC).", "a search for a step's saddles with the learned potential PET-MAD, 2 runs (66 to 90 atoms): 590 to 1,671 s each on 16 vCPUs (AMD EPYC, Intel Xeon).", "a search for a fragment's poses among spectators with the learned potential PET-MAD (90 atoms): 479 s on 16 vCPUs (Intel Xeon).", "rev-vdW-DF2 search for a saddle and its ends in our DFT code, with the learned potential PET-MAD choosing the steps (90 atoms): 733 s on 16 vCPUs (AMD EPYC).", "r²SCAN+rVV10 single point on a slab in our DFT code, with a search for lower electronic states, 2 runs (88 to 90 atoms): 179 to 182 s each on 16 vCPUs (AMD EPYC, Intel Xeon).", "optB88-vdW single point on a slab in our DFT code, with a search for lower electronic states, 2 runs (88 to 90 atoms): 106 to 118 s each on 16 vCPUs (Intel Xeon).", "RPBE single point on a slab in our DFT code, with a search for lower electronic states, 2 runs (88 to 90 atoms): 30 to 78 s each on 16 vCPUs (AMD EPYC, Intel Xeon).", "rev-vdW-DF2 force constants of an adsorbate by finite differences in our DFT code (90 atoms): 179 s on 16 vCPUs (AMD EPYC)."]}